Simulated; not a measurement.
{"formula": "Sc3In3ZrSe8", "space_group": "R-3m", "property": "point defect", "of": {"defect": "Se vacancy", "site": ["Se", "18h", 0.1662, 0.8338, 0.568]}, "method": {"name": "r²SCAN+rVV10 supercell at one k-point, searched from several starting structures in PBEsol, corrected for its size, and set against HSE06's band edges", "program": "VASP 6.6.1, with our DFT code for the band edges and the permittivity, and pydefect 0.10.1 for the correction", "known_error": "Seven anion vacancies' levels were 0.6 eV from measured ones on average; formation energies were 0.5 eV off for Schottky and Frenkel pairs, nearly all in halides, and a like calculation of neutral oxygen vacancies was 0.8 eV off; those tests had no host whose gap r²SCAN closes."}, "notes": ["Only the nearest neighbours are listed, so longer bonds may be left out."], "caution": "Some of these results are doubtful; see the notes after them.", "values": {"host_band_gap_eV": 0.29, "stable_charges": [0], "further_charges_may_be_stable": true, "transition_levels": [], "formation_energy_with_fermi_level_at_valence_band_top_eV": {"+2": 2.71, "+1": 2.38, "0": 2.27}, "formation_energy_with_fermi_level_in_mid_gap_eV": 2.27, "growth_for_these_energies": {"favours_the_defect": "most", "chemical_potentials_from_elements_at_0_K_eV": {"Se": -1.31}, "in_equilibrium_with": ["the phases into which the crystal would decompose, in its place", "elemental In", "solid InSe from the Materials Project"]}}, "structure": {"cell": {"a": 7.719, "c": 22.773}, "sites": [["Sc", "9d", 0.5, 0, 0.5], ["In", "9e", 0.5, 0, 0], ["Zr", "3b", 0, 0, 0.5], ["Se", "6c", 0, 0, 0.2335], ["Se", "18h", 0.1662, 0.8338, 0.568]], "relaxed_in": "r²SCAN+rVV10", "starting_structure": "a calculated one from the Alexandria database"}, "ground_state": {"method": "r²SCAN+rVV10", "program": "our DFT code", "energy_above_hull_meV_per_atom": 26, "magnetic_order": "none"}, "notes_on_the_results": {"notes": ["Charges from +2 to 0 were calculated, in a supercell of 60 atoms whose images lie 11.7 Å apart. There, at one mean-value k-point, away from Γ, VASP relaxed eight defect structures with PBEsol, and then, with r²SCAN+rVV10, the best at each charge that the defect held. A relaxation stops, often at its first step in the second functional, once it is predicted to gain under 4 meV more in the first or 8 meV in the second, and that gain is counted. One that runs out of steps may have up to 50 meV left. The size correction (after Kumagai and Oba) uses a static permittivity of 26 to 39 by axis, from our DFT code's perturbation theory with r²SCAN. That functional gives this crystal next to no gap, so the permittivity is a rough one, from a coarse k-mesh that avoids the points of high symmetry, and with the response to a field in HSE06. Of two sites it is on the one that is lowest at a charge of +2, by 0.07 eV in PBEsol. Its other charges were started only there, and on another site its levels may differ.", "Aligned by the mean electrostatic potential, HSE06's valence-band top lies 0.07 eV below r²SCAN+rVV10's, and its conduction-band bottom 0.24 eV above r²SCAN+rVV10's, whose bands overlap by 0.02 eV with the supercell's settings. Since its bands meet or nearly do, r²SCAN+rVV10's edges needn't be the same states as HSE06's, so whatever rests on them is rough. Unless it is said below, a deep level stays put while those edges move, so its depth changes by that edge's shift.", "The defect is neutral at every Fermi level, with no level in the gap. No positive state was found to be stable in the gap (though the crossing (+1/0) lies only 0.11 eV inside the valence band).", "At a charge of 0, one In atom nearby moves 1.8 Å towards the site, and then has 2 Se at 2.95 to 2.98 Å, 1 In at 3.06 Å, 1 Sc at 3.27 Å and 1 Zr at 3.27 Å.", "At a charge of +2 it or the atoms near it can rearrange, but the best such structure that was found misses being stable by 0.44 eV where it comes nearest: its nearest Zr (at first 2.71 Å away) moves about 0.35 Å outwards, its 2 nearest Sc (at first 2.72 Å away) move about 0.35 Å outwards, and its 2 nearest In (at first 3.16 Å away) move about 0.1 Å inwards.", "These energies put the crystal 26 meV per atom above its competing phases of other formulas, which is within the functional's error, so it is taken as level with them, which narrows the chemical potentials' range or fixes them.", "No run was made at a negative charge, since the search stops where PBEsol shows no level of the defect's own for more electrons, so such a state isn't ruled out.", "The remaining notes are on the crystal's structure and ground state.", "The ground state's bands, in r²SCAN+rVV10, touch or overlap only slightly, and that functional can close a real gap."]}, "run_times": {"this_property": ["Our DFT code, r²SCAN single point, 2 runs (15 atoms): 10 s (25 k-points) and 17 s (100 k-points) on 4 vCPUs (AMD EPYC).", "Our DFT code, r²SCAN single point (15 atoms, 245 k-points): 9 s on 16 vCPUs (AMD EPYC).", "Our DFT code, r²SCAN single point with band energies, 2 runs (15 atoms, 4×4×4 k-mesh): 11 s (bands at 51 k-points) and 30 s (bands at 249 k-points) on 16 vCPUs (AMD EPYC).", "Our DFT code, r²SCAN single point with band energies, 2 runs (15 atoms, 4×4×4 k-mesh): 16 s (bands at 7 k-points) and 23 s (bands at 17 k-points) on 4 vCPUs (AMD EPYC).", "Our DFT code, HSE06 single point with band energies, 2 runs (15 atoms, 50 k-points): 2.0 min (bands at 1 k-point) and 4.1 min (bands at 3 k-points) on 16 vCPUs.", "Our DFT code, r²SCAN single point with band energies (15 atoms, 4×4×4 k-mesh, bands at 4 k-points): 20 s on 4 vCPUs (Intel Xeon).", "Our DFT code, r²SCAN DFPT permittivity and Born charges with their ground state (15 atoms, 25 k-points): 6.4 min on 16 vCPUs (Intel Xeon).", "Our DFT code, HSE06 DFPT permittivity and Born charges with their ground state (15 atoms, 25 k-points): 63 min on 32 vCPUs (Intel Xeon).", "Our DFT code, r²SCAN DFPT Γ-point phonons with their ground state (15 atoms, 25 k-points): 32 min on 16 vCPUs (Intel Xeon).", "pydefect, finite-size charge corrections, 8 runs: 1 to 3 s each on 4 vCPUs (AMD EPYC), summing to 19 s.", "Its runs, timed or not, include those on the perfect crystal, and any on an element, but not those behind its hull of competing phases."]}}